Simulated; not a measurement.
{"formula": "Hf4NbZn5", "space_group": "P4/mmm", "property": "magnetic ground state among collinear orders", "method": {"name": "r²SCAN", "program": "dft", "known_error": "On metals with no moment on V to Ni or in an f shell in our tests, it told rightly whether a magnet has a net moment or is an antiferromagnet in 4 of 7, gave moments to 7 of 18 that have no magnetic order, and made weak magnets' moments several times too large. Its competing phases and elements may have used any of our builds. Put on one zero, their energies agreed within 0.13 meV per atom in nine of ten, but about one magnetic run in fifty ended in another state."}, "notes": ["The moments are spins alone, and a site's is that within a sphere whose radius is about 0.4 of its atom's shortest bond.", "The values with spin–orbit coupling rest on a further run, with no atom moved and the spins started along c. All the others leave it out."], "caution": "Some of these results are doubtful; see the notes after them.", "structure": {"cell": {"a": 3.326, "c": 15.661}, "sites": [["Hf", "2g", 0, 0, 0.1924], ["Hf", "2g", 0, 0, 0.3974], ["Nb", "1a", 0, 0, 0], ["Zn", "1d", 0.5, 0.5, 0.5], ["Zn", "2h", 0.5, 0.5, 0.0927], ["Zn", "2h", 0.5, 0.5, 0.2944]], "relaxed_in": "r²SCAN", "starting_structure": "a calculated one from the Alexandria database"}, "values": {"magnetic_order": "antiferromagnetic", "kind_of_order_is_decided_in_this_method": true, "net_moment_μB_per_formula_unit": 0.0, "site_moments_μB": {"Nb": [0.34, -0.34]}, "with_spin_orbit": {"sizes_of_spin_moments_μB": {"Nb": 0.31}}, "without_it_on_the_same_k_points": {"sizes_of_spin_moments_μB": {"Nb": 0.31}}, "list_of_orders": [{"order": "the ground state's order (spins opposed in all of the Nb–Nb pairs at 3.33 Å and all at 15.60 Å)", "energy_meV_per_magnetic_atom": -12.1}, {"order": "spins opposed in all of the Nb–Nb pairs at 3.33 Å and none at 15.60 Å", "energy_meV_per_magnetic_atom": -11.9}, {"order": "no moments", "energy_meV_per_magnetic_atom": 0}]}, "ground_state": {"method": "r²SCAN", "program": "dft", "energy_above_hull_meV_per_atom": 60}, "notes_on_the_results": {"notes": ["By their coarse meshes of k-points, the list's energies can be several meV off.", "Spins are opposed in all of the Nb–Nb pairs at 3.33 Å and in none at 4.70 Å. The spins form alternating (111) layers, 2.3 Å apart. Only some starts reach its moments, and DFT often gives such a metal moments that the real one lacks, so this one's may not be real.", "This is the lowest state found from eight collinear starts. The list's distances and energies, per Nb, are from rougher runs with fewer k-points, on the structure relaxed from parallel spins. With the two compared states relaxed and with the full k-points, this state lies 17.4 meV per Nb below the state without moments."]}}